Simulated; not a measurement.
{"formula": "KLiHg2Br6", "space_group": "R-3", "property": "refractive index and optical absorption", "method": {"name": "r²SCAN+rVV10 by independent particles, moved to HSE06's gap, without excitons, local fields, phonons or spin–orbit coupling", "program": "dft", "known_error": "In our tests on 54 crystals with direct gaps over 1.2 eV, it missed the refractive index measured below the gap by 3% on average, while Abbe numbers were about a quarter too high, and absorption near the edge was often only half the measured."}, "notes": ["If p, d or f levels of Hg form a band edge, spin–orbit coupling mixes them, which can shrink the spread between polarisations.", "The onsets share the error of HSE06's gap. In our tests on 150 semiconductors to which it gave 1 to 4 eV, HSE06 missed the measured gap by 0.3 eV on average, and was up to about 1 eV too narrow in ionic ones.", "The remaining notes are on the crystal's structure and ground state.", "The gap of a halide in r²SCAN+rVV10 is typically 25 to 35% too narrow, by our tests."], "caution": "Some of these results are doubtful; see the notes after them.", "structure": {"cell": {"a": 7.362, "c": 20.054}, "sites": [["K", "3a", 0, 0, 0], ["Li", "3b", 0, 0, 0.5], ["Hg", "6c", 0, 0, 0.2427], ["Br", "18f", 0.0061, 0.3013, 0.4214]], "relaxed_in": "r²SCAN+rVV10", "starting_structure": "a calculated one from the Alexandria database"}, "values": {"refractive_index_at_long_wavelengths": 1.92, "electronic_permittivity": 3.67, "refractive_index_at_589_nm": 1.99, "refractive_index_at_589_nm_by_polarisation": {"across c": 2.1, "along c": 1.75}, "birefringence_at_long_wavelengths": 0.29, "birefringence_at_589_nm": 0.351, "abbe_number": 15, "onset_of_direct_absorption_at_1_per_μm_eV": 3.49, "onset_above_band_gap_eV": 0.0, "onset_of_direct_absorption_at_10_per_μm_eV": 3.89, "direct_absorption_at_589_nm_per_μm": 0, "efficiency_of_an_ideal_solar_cell_0.5_μm_thick_by_direct_absorption_percent": 1.3}, "ground_state": {"method": "r²SCAN+rVV10", "program": "dft", "energy_above_hull_meV_per_atom": 59, "magnetic_order": "none"}, "notes_on_the_results": {"notes": ["Every transition is moved up by 0.77 eV, which makes the least direct gap 3.49 eV, as in HSE06. That is also its band gap.", "The transition across r²SCAN+rVV10's least direct gap, at Γ, is allowed: its Kane energy 2|p|²/m is 3.65 eV, as a mean over polarisations (5.5 across c and 0.00 along c). That is summed over the 2 transitions within about 0.03 eV of the lowest.", "Some polarisation reaches 1 per μm at 3.49 eV, and at 3.64 eV all of them do, a spread of 0.15 eV. By axis, it is first reached at 3.49 eV across c and 3.64 eV along c.", "Up to 10 eV, the mean ε₂, smoothed by 0.1 eV, has 5 peaks, of which the lowest in energy and the most prominent are 5.0 at 4.6 eV, 2.4 at 5.7 eV, 2.3 at 7.2 eV and 6.5 at 9.9 eV.", "Spin–orbit coupling, which is left out, narrows the least direct gap by 0.13 eV, and may move the onsets by as much."]}, "run_times": {"this_property": ["HSE06 single point with band energies (10 atoms, 3×3×3 k-mesh, bands at 3 k-points): 21 s on 16 vCPUs (Intel Xeon).", "r²SCAN+rVV10 single point with independent-particle optics (10 atoms, 4×4×4 k-mesh, 102 bands, k·p interpolation between the k-points): 58 s on 4 vCPUs (Intel Xeon).", "r²SCAN+rVV10 single point with independent-particle optics (10 atoms, 4×4×4 k-mesh, 1 k-point for the optics, 23 empty bands): 43 s on 4 vCPUs (Intel Xeon).", "Together these used 12 vCPU-minutes."]}}